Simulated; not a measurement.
{"material": "amorphous Zr₉₀Al₁₀ oxide", "family": "amorphous high-κ oxides", "design": {"base": "Zr", "second": "Al", "second_percent": 10, "third": null, "third_percent": 0, "fourth": null, "fourth_percent": 0, "nitrogen": 0}, "nominal_atomic_percent": {"Al": 3.39, "O": 66.1, "Zr": 30.51}, "method": "One cell of this glass, which learned potentials quenched from the melt and DFT then relaxed. One cell's values scatter about the glass's. Springs kept the hot anions from pairing. So fast a quench leaves more disorder than a real glass has, and the composition may really crystallise or unmix. VASP then calculated the cells in r²SCAN+rVV10 at one k-point, without spin. A cell counts as relaxed if no force is over 0.15 eV/Å. A learned potential proposes how the ions follow a strain or a field, and directions in which it slides are pinned. That can leave one cell's modulus a fifth too high. The moduli are Voigt's averages, an upper bound. Neighbours are counted within 1.32 times the cation's usual distance to its three nearest anions, and their means are over the cations. The mean bond length averages each kind of bond's median. The formation energy is from the elements' crystals and molecules, whose runs had their own cutoff and k-meshes, with no correction. The electrons' responses are plain r²SCAN's. The spectrum is of independent electrons on a finer mesh, with the empty bands raised by HSE06's shift. Tauc's line is fitted where α is 30,000 to 200,000 per cm, and no gap is given where it ends well below the cells' lowest transitions. The index is at 633 nm, from ε∞ in a finite field, with that spectrum's dispersion.", "check_against_measurements": {"summary": "Against measurements on dense films and bulk glasses of oxides and oxynitrides, this method's mean error, and its root-mean-square error in a change, were: density 1% low and 5% (45 cases); Young's modulus 18% low and 21% (29 cases); index 1% high and 3% (34 cases); dielectric constant κ 3% low and 37% (76 cases); Tauc gap 13% low and 23% (31 cases, and 1 with no value). Over amorphous materials of all sorts, they were 1% high and 2% for 50 bond lengths, and 1% high and 13% for 53 coordination numbers. No formation energy or thermal conductivity was compared.", "properties": {"density": {"bar": "met", "least_change_taken_as_resolved": "12%"}, "Young's modulus": {"bar": "missed, with an error in a change of 21% (23% among films), against a bar of 11% and 64% for predicting no change", "least_change_taken_as_resolved": "26%"}, "refractive index": {"bar": "missed, with an error in a change of 4.1% among films, against a bar of 3.5% and 19% for predicting no change", "least_change_taken_as_resolved": "7%"}, "dielectric constant κ": {"bar": "missed, with an error in a change of 37% (45% among films), against a bar of 15% and 90% for predicting no change", "least_change_taken_as_resolved": "57%"}, "Tauc gap": {"bar": "missed, with an error in a change of 23%, against a bar of 9% and 39% for predicting no change", "least_change_taken_as_resolved": "26%"}, "mean bond length": {"bar": "missed, with an error in a change of 2.7% among films, against a bar of 2% and 22% for predicting no change", "least_change_taken_as_resolved": "4%"}, "mean coordination number": {"bar": "missed, with an error in a change of 13% (15% among films), against a bar of 10% and 69% for predicting no change", "least_change_taken_as_resolved": "17%"}}}, "known_limit": "In the comparison with measurements, five of nine films with much La or Zr had a calculated κ of 1.6 to 1.8 times the measured one, though two of LaLuO₃ had a third too little. So a rise in κ that comes from adding either may not be real.", "atoms_in_the_cell": {"Al": 4, "O": 66, "Zr": 30}, "density_g_per_cm3": 5.088, "youngs_modulus_gpa": 121.125, "mean_coordination": 6.088, "mean_bond_length_angstrom": 2.098, "formation_energy_ev_per_atom": -3.586, "static_dielectric_constant": 18.852, "refractive_index": 2.117, "tauc_gap_ev": 5.015, "bulk_modulus_gpa": 105.102, "shear_modulus_gpa": 46.304, "electronic_dielectric_constant": 4.332, "hse06_gap_between_levels_at_gamma_ev": 4.74, "failures": [], "structure_from_the_learned_potential": {"cubic_cell_side_angstrom": 10.835, "positions_angstrom": {"Al": [[1.754, 9.639, 7.174], [4.543, 0.381, 6.47], [7.968, 1.471, 4.002], [4.065, 7.411, 6.633]], "O": [[5.862, 10.199, 6.937], [1.952, 9.535, 8.866], [7.844, 0.239, 5.264], [2.478, 8.164, 6.608], [3.326, 9.818, 3.714], [5.06, 7.193, 7.99], [10.452, 7.054, 7.214], [8.75, 6.144, 4.133], [9.656, 3.933, 6.693], [2.012, 9.195, 0.926], [9.208, 3.534, 9.389], [7.418, 4.113, 1.178], [1.039, 2.216, 4.174], [4.701, 0.889, 4.804], [8.6, 10.724, 8.065], [3.284, 1.326, 2.629], [7.849, 8.074, 7.091], [5.121, 0.776, 0.952], [7.597, 8.729, 9.538], [0.421, 0.41, 1.357], [8.092, 9.391, 1.398], [4.77, 1.548, 7.728], [10.416, 8.216, 2.244], [0.617, 4.922, 4.834], [3.815, 5.77, 0.836], [0.941, 10.338, 4.245], [9.531, 0.845, 3.381], [5.199, 7.942, 5.41], [3.147, 3.69, 9.977], [9.353, 6.921, 9.462], [7.604, 2.218, 7.654], [2.806, 1.185, 9.971], [4.839, 5.424, 3.917], [2.786, 0.066, 6.475], [10.329, 9.216, 10.32], [4.88, 9.096, 1.626], [6.556, 6.774, 2.231], [10.457, 0.825, 9.746], [6.468, 5.206, 9.772], [6.492, 9.004, 3.605], [1.062, 4.898, 7.455], [7.808, 5.395, 7.628], [9.09, 2.093, 1.052], [2.857, 2.849, 5.886], [10.259, 1.472, 6.184], [1.09, 6.131, 1.698], [5.257, 10.217, 9.547], [3.286, 5.924, 6.049], [10.289, 4.03, 2.346], [4.424, 4.109, 7.691], [1.71, 3.129, 1.284], [5.055, 3.44, 1.222], [6.125, 2.421, 9.745], [7.53, 0.456, 10.56], [5.52, 7.461, 10.624], [6.276, 4.114, 5.99], [0.069, 5.138, 10.317], [8.248, 3.136, 4.356], [10.835, 9.673, 6.885], [8.91, 8.834, 4.577], [6.758, 1.198, 2.771], [0.936, 7.384, 4.304], [3.167, 7.501, 2.567], [1.056, 2.35, 7.921], [9.222, 6.242, 1.357], [1.905, 6.955, 10.271]], "Zr": [[10.01, 5.264, 8.329], [9.411, 8.75, 8.269], [4.984, 10.824, 2.841], [3.061, 2.607, 8.273], [1.374, 10.627, 10.307], [9.299, 4.202, 0.566], [10.714, 7.291, 0.272], [6.798, 7.027, 8.755], [4.332, 4.315, 5.551], [9.362, 10.829, 0.585], [6.292, 9.438, 0.131], [6.757, 2.15, 0.869], [3.497, 7.771, 0.48], [6.395, 3.794, 8.194], [2.561, 0.844, 4.491], [5.823, 5.395, 0.834], [9.6, 1.775, 8.129], [0.686, 3.196, 6.037], [6.57, 0.574, 8.592], [7.014, 9.2, 5.604], [1.233, 6.503, 6.147], [1.615, 8.802, 2.991], [2.004, 4.964, 0.214], [4.978, 7.389, 3.453], [10.654, 5.916, 3.22], [0.099, 2.113, 2.418], [8.158, 4.672, 5.481], [3.527, 2.213, 0.767], [9.947, 10.537, 5.15], [8.296, 7.935, 2.797]]}}, "structure_relaxed_by_dft": {"cubic_cell_side_angstrom": 10.838, "positions_angstrom": {"Al": [[1.768, 9.636, 7.188], [4.544, 0.382, 6.475], [7.979, 1.47, 4.012], [4.072, 7.397, 6.637]], "O": [[5.866, 10.208, 6.943], [1.968, 9.53, 8.881], [7.851, 0.238, 5.268], [2.488, 8.159, 6.624], [3.339, 9.803, 3.718], [5.087, 7.146, 7.972], [10.465, 7.059, 7.233], [8.752, 6.148, 4.136], [9.66, 3.9, 6.728], [2.003, 9.205, 0.918], [9.207, 3.537, 9.407], [7.414, 4.114, 1.186], [1.049, 2.222, 4.163], [4.706, 0.879, 4.807], [8.611, 10.729, 8.043], [3.282, 1.311, 2.625], [7.859, 8.076, 7.091], [5.129, 0.773, 0.957], [7.602, 8.754, 9.528], [0.41, 0.396, 1.354], [8.093, 9.397, 1.396], [4.771, 1.549, 7.731], [10.411, 8.199, 2.254], [0.562, 4.924, 4.858], [3.813, 5.785, 0.817], [0.942, 10.344, 4.23], [9.541, 0.849, 3.389], [5.191, 7.954, 5.41], [3.153, 3.692, 9.983], [9.324, 6.922, 9.471], [7.6, 2.22, 7.668], [2.801, 1.193, 9.967], [4.827, 5.458, 3.922], [2.791, 0.061, 6.478], [10.329, 9.219, 10.314], [4.882, 9.097, 1.631], [6.55, 6.789, 2.238], [10.458, 0.83, 9.744], [6.479, 5.2, 9.782], [6.489, 9.033, 3.606], [1.069, 4.894, 7.461], [7.831, 5.389, 7.635], [9.091, 2.095, 1.05], [2.855, 2.844, 5.886], [10.266, 1.467, 6.17], [1.081, 6.131, 1.695], [5.249, 10.222, 9.558], [3.285, 5.918, 6.052], [10.293, 4.031, 2.35], [4.423, 4.107, 7.686], [1.718, 3.126, 1.284], [5.053, 3.449, 1.232], [6.105, 2.428, 9.758], [7.528, 0.464, 10.557], [5.531, 7.467, 10.617], [6.288, 4.127, 5.991], [0.068, 5.148, 10.317], [8.274, 3.135, 4.365], [0.018, 9.679, 6.889], [8.904, 8.834, 4.579], [6.76, 1.217, 2.784], [0.963, 7.37, 4.298], [3.153, 7.508, 2.533], [1.048, 2.346, 7.923], [9.218, 6.24, 1.359], [1.893, 6.964, 10.271]], "Zr": [[10.014, 5.267, 8.334], [9.418, 8.761, 8.274], [4.993, 10.825, 2.848], [3.053, 2.608, 8.275], [1.366, 10.638, 10.308], [9.29, 4.207, 0.568], [10.71, 7.288, 0.268], [6.823, 7.025, 8.76], [4.34, 4.312, 5.543], [9.359, 10.832, 0.58], [6.3, 9.441, 0.131], [6.758, 2.15, 0.877], [3.495, 7.786, 0.455], [6.391, 3.799, 8.207], [2.562, 0.838, 4.484], [5.828, 5.403, 0.842], [9.606, 1.787, 8.122], [0.685, 3.185, 6.027], [6.57, 0.577, 8.598], [7.008, 9.2, 5.612], [1.242, 6.501, 6.157], [1.608, 8.801, 2.98], [2.006, 4.966, 0.215], [4.96, 7.429, 3.445], [10.651, 5.915, 3.222], [0.102, 2.119, 2.41], [8.176, 4.674, 5.492], [3.538, 2.21, 0.761], [9.955, 10.531, 5.156], [8.292, 7.935, 2.802]]}}, "run_times": ["melt and quench on the learned potential PET-MAD-S 1.6 (with VASP's single points, to correct its pressure), 6 runs (98 to 103 atoms): 6,072 to 8,430 s each on 4 vCPUs (AMD EPYC).", "r²SCAN+rVV10 relaxation in VASP, 6 runs (98 to 103 atoms): 296 to 1,331 s each on 16 vCPUs (AMD EPYC).", "r²SCAN response to a field in VASP, 4 runs (98 to 100 atoms): 1,031 to 3,110 s each on 16 vCPUs (AMD EPYC, Intel Xeon).", "r²SCAN+rVV10 force constants in VASP, 4 runs (98 to 100 atoms): 543 to 706 s each on 16 vCPUs (AMD EPYC).", "r²SCAN+rVV10 elastic constants in VASP, 6 runs (98 to 103 atoms): 612 to 1,087 s each on 16 vCPUs (AMD EPYC, Intel Xeon).", "HSE06 levels in VASP, 4 runs (98 to 100 atoms): 206 to 445 s each on 16 vCPUs (AMD EPYC).", "r²SCAN optical spectrum in VASP, 4 runs (98 to 100 atoms): 657 to 885 s each on 16 vCPUs (AMD EPYC, Intel Xeon)."]}